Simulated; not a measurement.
{"material": "amorphous Al₂Mg₂O₅ on monolayer MoTe₂", "family": "amorphous insulators on monolayer channels", "design": {"channel": "MoTe2", "host": "Al", "guest": "Mg", "share": 0.5, "nitrogen": 0}, "what": "one cell of amorphous Al₂Mg₂O₅", "formula": "Al28Mg28O70", "method": "Quenched from the melt with the learned potential PET-MAD, which also gave the vibrations, and relaxed with its cell in r²SCAN (our DFT code). The gap with vibrations is from one snapshot, so its difference from the gap at rest is noisy. A gap is at Γ. It passes over one filled level for every 20 anions, and up to as many empty ones that are spread over fewer than ten atoms. The optical permittivity is from r²SCAN in VASP.", "check_against_measurements": {"summary": "This method failed its check, against 20 barriers for holes by photoemission on MoS₂ and WS₂ of one or more layers. A change of insulator was 1.31 eV off (root mean square), where 0.5 was allowed and predicting no change gives 1.28. The values were 1.0 eV off, and the worst, one each of TiO₂ and ZnO, 2.5 eV. Three changes of channel on silica were 0.95 eV off, against 0.57. Six conduction edges by internal photoemission were from 0.4 eV too low to 1.4 eV too high. These figures are from before hydrogen was tethered to the anions in the melt. The channel's gap, which the barrier for electrons subtracts, is unchecked, as are the density, the permittivity and the bonds.", "properties": {}}, "caveats": ["By our own rule, a cell is partly crystallised if its cations' strongest Bragg peak is over half a perfect crystal's. Glassy ones have 0.15 to 0.4 of it, and some lie between.", "The hybrid's gaps of these glasses can miss those of real films by about 2 eV either way. Silica's is 9.9 eV against a measured 8.9 (Afanas'ev and Stesmans, 2000)."], "quench_ps": 14.1, "partly_crystallised": false, "density_g_cm3": 2.742, "optical_permittivity_zz": 2.629, "gap_ev": {"r2scan": 3.822, "hse06": 4.861, "dielectric_dependent_pbe0": 6.867, "dielectric_dependent_pbe0_with_vibrations": 6.646}, "cations": {"Al": {"anions_around": 4.179, "median_bond_angstrom": 1.771}, "Mg": {"anions_around": 4.357, "median_bond_angstrom": 2.015}}, "largest_force_left_ev_angstrom": 0.028, "structure_from_learned_potential": {"lattice_angstrom": [[11.545, 0.0, 0.0], [0.0, 11.545, 0.0], [0.0, 0.0, 11.545]], "sites_fractional": [["Mg", 0.2667, 0.8914, 0.9145], ["O", 0.5561, 0.8642, 0.3853], ["O", 0.1894, 0.3001, 0.8384], ["O", 0.862, 0.8646, 0.5005], ["O", 0.25, 0.6169, 0.9784], ["O", 0.1495, 0.7966, 0.8164], ["O", 0.1838, 0.1958, 0.3672], ["Mg", 0.5944, 0.7569, 0.0189], ["O", 0.6356, 0.4525, 0.98], ["Mg", 0.1388, 0.6107, 0.8562], ["O", 0.8358, 0.4793, 0.8514], ["O", 0.2548, 0.9219, 0.3558], ["O", 0.8965, 0.5988, 0.5458], ["O", 0.3505, 0.1891, 0.7202], ["Al", 0.6832, 0.5637, 0.8912], ["O", 0.5784, 0.8094, 0.6822], ["Mg", 0.8448, 0.6486, 0.262], ["Al", 0.9428, 0.4829, 0.4627], ["Mg", 0.7602, 0.9768, 0.9248], ["Mg", 0.4167, 0.5626, 0.2089], ["O", 0.8877, 0.3525, 0.5171], ["Mg", 0.6706, 0.3836, 0.1384], ["Mg", 0.4074, 0.5356, 0.944], ["Al", 0.9232, 0.9772, 0.4236], ["Mg", 0.2839, 0.3175, 0.4243], ["Mg", 0.8231, 0.912, 0.6646], ["Al", 0.1959, 0.5052, 0.5673], ["Mg", 0.3409, 0.9317, 0.2051], ["O", 0.4671, 0.5921, 0.6239], ["Al", 0.0775, 0.3032, 0.9407], ["Al", 0.5518, 0.6665, 0.727], ["Al", 0.5589, 0.9188, 0.7922], ["Mg", 0.4985, 0.8816, 0.5413], ["O", 0.0655, 0.991, 0.4761], ["Mg", 0.0923, 0.2665, 0.2463], ["Mg", 0.3458, 0.0195, 0.7113], ["Al", 0.9566, 0.7417, 0.5283], ["O", 0.2362, 0.0652, 0.181], ["O", 0.6937, 0.0157, 0.7488], ["O", 0.8636, 0.4785, 0.3261], ["Mg", 0.5702, 0.4424, 0.636], ["O", 0.9346, 0.1986, 0.2544], ["Al", 0.9269, 0.5363, 0.9609], ["O", 0.5826, 0.2595, 0.6515], ["Mg", 0.2141, 0.7444, 0.6697], ["O", 0.6426, 0.8739, 0.1809], ["Al", 0.5927, 0.976, 0.289], ["O", 0.1792, 0.5805, 0.6962], ["O", 0.675, 0.2335, 0.8696], ["O", 0.3105, 0.8414, 0.0693], ["Mg", 0.0094, 0.0414, 0.8804], ["Al", 0.4041, 0.3031, 0.1123], ["O", 0.1079, 0.7732, 0.54], ["Al", 0.3368, 0.2656, 0.8568], ["Al", 0.9143, 0.2187, 0.5796], ["O", 0.8595, 0.8028, 0.1756], ["O", 0.5635, 0.454, 0.2548], ["O", 0.6721, 0.5654, 0.7293], ["O", 0.9067, 0.5746, 0.1099], ["Mg", 0.8961, 0.7515, 0.0184], ["O", 0.2187, 0.9713, 0.624], ["O", 0.3605, 0.4457, 0.0826], ["Al", 0.2107, 0.881, 0.4927], ["Al", 0.2148, 0.1231, 0.0461], ["O", 0.468, 0.0451, 0.2541], ["O", 0.2754, 0.5771, 0.4587], ["O", 0.1122, 0.2364, 0.0744], ["Mg", 0.3411, 0.1343, 0.3145], ["Al", 0.5736, 0.3218, 0.9378], ["Al", 0.2261, 0.7208, 0.0943], ["Mg", 0.1911, 0.4901, 0.0959], ["O", 0.4267, 0.2239, 0.4605], ["O", 0.3375, 0.2092, 0.0018], ["O", 0.0777, 0.4329, 0.2162], ["O", 0.6231, 0.4525, 0.4791], ["Mg", 0.7543, 0.3747, 0.421], ["O", 0.6947, 0.257, 0.3244], ["O", 0.8153, 0.0417, 0.0712], ["Al", 0.9943, 0.808, 0.8089], ["O", 0.9788, 0.9551, 0.2812], ["Mg", 0.8446, 0.5983, 0.7096], ["O", 0.5101, 0.6917, 0.1521], ["O", 0.2607, 0.3715, 0.5794], ["Mg", 0.1308, 0.038, 0.3188], ["O", 0.8391, 0.3521, 0.101], ["O", 0.9952, 0.704, 0.3453], ["O", 0.6213, 0.8915, 0.9252], ["Mg", 0.144, 0.5927, 0.3396], ["O", 0.4802, 0.6438, 0.375], ["Al", 0.395, 0.6528, 0.5012], ["O", 0.8218, 0.2192, 0.698], ["O", 0.5491, 0.2736, 0.08], ["Al", 0.6824, 0.1707, 0.7299], ["O", 0.6933, 0.6598, 0.3223], ["O", 0.7444, 0.0224, 0.3032], ["Al", 0.6003, 0.5494, 0.367], ["Mg", 0.1921, 0.2616, 0.6741], ["O", 0.4476, 0.3697, 0.8612], ["O", 0.0547, 0.1809, 0.6283], ["O", 0.4842, 0.0323, 0.6138], ["O", 0.2483, 0.6191, 0.2084], ["O", 0.9834, 0.9726, 0.7216], ["O", 0.3729, 0.2937, 0.2595], ["O", 0.5277, 0.6404, 0.8776], ["Al", 0.7871, 0.9376, 0.1773], ["Al", 0.462, 0.1823, 0.6001], ["O", 0.0827, 0.7713, 0.1142], ["Al", 0.9281, 0.4421, 0.1871], ["Al", 0.0795, 0.03, 0.6206], ["O", 0.3437, 0.7922, 0.549], ["Al", 0.5785, 0.7522, 0.2758], ["O", 0.9147, 0.8926, 0.9128], ["O", 0.0582, 0.4535, 0.9613], ["O", 0.8653, 0.1163, 0.4706], ["Mg", 0.83, 0.3072, 0.8489], ["O", 0.9556, 0.2112, 0.9139], ["O", 0.9789, 0.6637, 0.89], ["Mg", 0.5286, 0.3011, 0.3396], ["O", 0.4084, 0.9238, 0.8237], ["Mg", 0.8986, 0.1906, 0.0862], ["Al", 0.0039, 0.8118, 0.234], ["O", 0.7472, 0.6772, 0.9656], ["O", 0.1724, 0.0381, 0.9282], ["Al", 0.8094, 0.1602, 0.3283], ["O", 0.9052, 0.7596, 0.6921], ["O", 0.0886, 0.4801, 0.4602]]}, "structure_after_r2scan": {"lattice_angstrom": [[11.503, -0.001, 0.222], [-0.001, 11.725, -0.117], [0.222, -0.117, 11.482]], "sites_fractional": [["Mg", 0.2669, 0.8899, 0.913], ["O", 0.555, 0.8601, 0.387], ["O", 0.1876, 0.2959, 0.8405], ["O", 0.865, 0.8648, 0.5033], ["O", 0.2483, 0.6118, 0.9821], ["O", 0.1513, 0.7943, 0.8151], ["O", 0.1783, 0.1895, 0.3602], ["Mg", 0.5881, 0.7602, 0.0227], ["O", 0.624, 0.4603, 0.9747], ["Mg", 0.1414, 0.6112, 0.8581], ["O", 0.8341, 0.4803, 0.8504], ["O", 0.2577, 0.9133, 0.35], ["O", 0.8966, 0.6004, 0.5417], ["O", 0.3515, 0.1922, 0.7159], ["Al", 0.6816, 0.5691, 0.8912], ["O", 0.5805, 0.8113, 0.6848], ["Mg", 0.8505, 0.6498, 0.2624], ["Al", 0.9456, 0.4842, 0.4562], ["Mg", 0.7578, 0.976, 0.926], ["Mg", 0.4125, 0.5646, 0.2221], ["O", 0.8994, 0.3508, 0.5092], ["Mg", 0.6635, 0.4003, 0.129], ["Mg", 0.4104, 0.5367, 0.9519], ["Al", 0.9296, 0.9746, 0.4269], ["Mg", 0.2771, 0.311, 0.4187], ["Mg", 0.8271, 0.9108, 0.6687], ["Al", 0.1936, 0.5043, 0.5642], ["Mg", 0.3484, 0.9278, 0.197], ["O", 0.4691, 0.5947, 0.6321], ["Al", 0.074, 0.2992, 0.9464], ["Al", 0.5541, 0.671, 0.731], ["Al", 0.5607, 0.9205, 0.7967], ["Mg", 0.5009, 0.8811, 0.5461], ["O", 0.0711, 0.9832, 0.4786], ["Mg", 0.0805, 0.2588, 0.2451], ["Mg", 0.3471, 0.0235, 0.7095], ["Al", 0.9575, 0.741, 0.5212], ["O", 0.2445, 0.0591, 0.1737], ["O", 0.6926, 0.0191, 0.7509], ["O", 0.8617, 0.4801, 0.326], ["Mg", 0.5741, 0.4462, 0.6402], ["O", 0.9206, 0.1992, 0.2515], ["Al", 0.927, 0.5337, 0.9582], ["O", 0.5855, 0.2588, 0.647], ["Mg", 0.2121, 0.7392, 0.6639], ["O", 0.6415, 0.8691, 0.1794], ["Al", 0.5906, 0.9701, 0.2922], ["O", 0.1744, 0.5801, 0.6948], ["O", 0.6738, 0.2399, 0.8654], ["O", 0.3179, 0.8345, 0.0621], ["Mg", 0.0089, 0.0392, 0.8873], ["Al", 0.3998, 0.307, 0.1111], ["O", 0.1155, 0.7635, 0.5261], ["Al", 0.3357, 0.2677, 0.8545], ["Al", 0.9205, 0.2191, 0.5734], ["O", 0.8613, 0.806, 0.176], ["O", 0.5645, 0.4503, 0.2631], ["O", 0.6754, 0.5721, 0.7309], ["O", 0.9051, 0.5731, 0.1088], ["Mg", 0.8894, 0.7483, 0.0173], ["O", 0.2206, 0.9704, 0.6239], ["O", 0.3584, 0.4491, 0.0918], ["Al", 0.2146, 0.8808, 0.4913], ["Al", 0.2173, 0.1206, 0.0429], ["O", 0.4702, 0.0399, 0.2534], ["O", 0.2853, 0.5776, 0.4659], ["O", 0.1096, 0.226, 0.0731], ["Mg", 0.342, 0.1329, 0.3061], ["Al", 0.5701, 0.327, 0.9338], ["Al", 0.2298, 0.7197, 0.096], ["Mg", 0.187, 0.494, 0.1065], ["O", 0.4226, 0.2248, 0.4584], ["O", 0.3378, 0.2125, 0.9991], ["O", 0.0693, 0.4187, 0.207], ["O", 0.6361, 0.4636, 0.4863], ["Mg", 0.7574, 0.3708, 0.423], ["O", 0.6882, 0.245, 0.3481], ["O", 0.8103, 0.0404, 0.0713], ["Al", 0.9963, 0.8057, 0.8099], ["O", 0.9844, 0.9577, 0.2815], ["Mg", 0.8492, 0.6009, 0.7091], ["O", 0.5051, 0.6897, 0.1572], ["O", 0.246, 0.3688, 0.5729], ["Mg", 0.1376, 0.0308, 0.3155], ["O", 0.8283, 0.3556, 0.1], ["O", 0.9918, 0.7147, 0.346], ["O", 0.6205, 0.8902, 0.9267], ["Mg", 0.1542, 0.633, 0.3671], ["O", 0.4871, 0.642, 0.3808], ["Al", 0.4023, 0.6528, 0.5099], ["O", 0.8244, 0.2217, 0.6932], ["O", 0.5471, 0.2827, 0.0777], ["Al", 0.6838, 0.1728, 0.7259], ["O", 0.6951, 0.658, 0.3141], ["O", 0.7407, 0.0164, 0.3054], ["Al", 0.6083, 0.5485, 0.3702], ["Mg", 0.1914, 0.2603, 0.6752], ["O", 0.4449, 0.3724, 0.8595], ["O", 0.0573, 0.1784, 0.6252], ["O", 0.4855, 0.0355, 0.6041], ["O", 0.2442, 0.6265, 0.2167], ["O", 0.9842, 0.9734, 0.7256], ["O", 0.3711, 0.2909, 0.2586], ["O", 0.5249, 0.6463, 0.8814], ["Al", 0.7842, 0.9357, 0.1755], ["Al", 0.4656, 0.1828, 0.5938], ["O", 0.0872, 0.7732, 0.1119], ["Al", 0.923, 0.4405, 0.1834], ["Al", 0.0814, 0.0302, 0.6228], ["O", 0.3468, 0.7916, 0.5518], ["Al", 0.5785, 0.7476, 0.2777], ["O", 0.9123, 0.8884, 0.915], ["O", 0.0538, 0.4482, 0.96], ["O", 0.8706, 0.1117, 0.4708], ["Mg", 0.8322, 0.3082, 0.8457], ["O", 0.9511, 0.2106, 0.9162], ["O", 0.9781, 0.6611, 0.8886], ["Mg", 0.5277, 0.2947, 0.3345], ["O", 0.41, 0.9333, 0.8228], ["Mg", 0.8808, 0.1933, 0.087], ["Al", 0.0039, 0.8165, 0.2308], ["O", 0.7422, 0.6791, 0.9697], ["O", 0.1741, 0.0348, 0.9258], ["Al", 0.8034, 0.1517, 0.3357], ["O", 0.912, 0.7602, 0.691], ["O", 0.0917, 0.4972, 0.4524]]}, "run_times": ["r²SCAN and HSE06 on the channel in our DFT code, 2 runs (3 to 12 atoms): 17 to 235 s each on 16 vCPUs (AMD EPYC, Intel Xeon).", "melt, quench and vibrations of the glass with PET-MAD, 6 runs (126 atoms): 1,269 to 2,663 s each on 4 vCPUs (AMD EPYC, Intel Xeon).", "r²SCAN relaxation of the glass in our DFT code, 6 runs (126 atoms): 90 to 244 s each on 16 vCPUs (AMD EPYC, Intel Xeon).", "levels of the glass in our DFT code, once with HSE06 and twice with dielectric-dependent PBE0, 6 runs (126 atoms): 185 to 324 s each on 16 vCPUs (AMD EPYC).", "melt and quench of the film with PET-MAD, 16 runs (183 atoms): 3,259 to 4,164 s each on 4 vCPUs (AMD EPYC).", "relaxation of the sheet on the film with PET-MAD and D3, 16 runs (219 atoms): 639 to 955 s each on 4 vCPUs (AMD EPYC).", "r²SCAN+rVV10 relaxation of the stack in our DFT code, 16 runs (219 atoms): 109 to 239 s each on 16 vCPUs (AMD EPYC, Intel Xeon)."]}